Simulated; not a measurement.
{"formula": "Na3IrH6", "space_group": "Pnma", "property": "spin–orbit splittings at the band edges", "method": {"name": "r²SCAN with spin–orbit coupling", "program": "dft", "known_error": "In our tests on 11 semiconductors with no atom heavier than tellurium, r²SCAN's split-off energies were typically 5% under the measured ones (in Carrier and Wei, arXiv:cond-mat/0403409), while its gaps are usually too narrow, and its spin splittings have had only one test against measurement (Sakano et al., arXiv:1205.3005)."}, "notes": ["The bands, and so the gap, were made self-consistent with spin–orbit coupling, with no atom moved.", "The crystal has an inversion, which with time reversal keeps every level twofold, so no band's spins are split.", "Coordinates of k are in the reciprocal axes of the conventional cell.", "The remaining notes are on the crystal's structure and ground state.", "The gap in r²SCAN is typically 20 to 30% too narrow, by our tests.", "With spin–orbit coupling a gap in r²SCAN is usually too narrow, so it needn't be nearer the real one than the gap without."], "values": {"r²SCAN_gap_without_the_coupling_eV": 3.68, "r²SCAN_gap_with_the_coupling_eV": 3.34, "valence_top_at": "near k = (0, 0.33, 0.33)", "conduction_bottom_at": "near k = (0, 0.44, 0)", "valence_spin_splitting_meV": 0, "valence_spin_splitting_coefficient_α_eV_Å": 0, "conduction_spin_splitting_meV": 0, "conduction_spin_splitting_coefficient_α_eV_Å": 0}, "structure": {"cell": {"a": 9.28, "b": 5.207, "c": 9.539}, "sites": [["Na", "4c", 0.0447, 0.25, 0.1279], ["Na", "4c", 0.2209, 0.25, 0.7489], ["Na", "4c", 0.3965, 0.25, 0.033], ["Ir", "4c", 0.2212, 0.25, 0.4004], ["H", "4c", 0.1245, 0.25, 0.5463], ["H", "4c", 0.3131, 0.25, 0.2504], ["H", "8d", 0.1084, 0.0293, 0.3373], ["H", "8d", 0.1693, 0.5219, 0.965]], "relaxed_in": "r²SCAN", "starting_structure": "a calculated one from the Materials Project"}, "ground_state": {"method": "r²SCAN", "program": "dft", "energy_above_hull_meV_per_atom": 0, "magnetic_order": "none"}, "notes_on_the_results": {"notes": ["Without the coupling, neither edge is a threefold level that lies clear of the other bands, so no split-off energy is given."]}, "run_times": {"this_property": ["r²SCAN+SOC single point with band energies (40 atoms, 24 k-points, with a search for the band edges over many further k-points): 22 s on 16 vCPUs (AMD EPYC)."]}}